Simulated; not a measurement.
{"formula": "TlMnSnCl5", "space_group": "C2/c", "property": "magnetocrystalline anisotropy and orbital moments", "method": {"name": "r²SCAN with spin–orbit coupling, in the projected form, by second variation", "program": "dft", "known_error": "On insulators with first-row d³ or high-spin d⁵ ions in our tests, it missed the measured anisotropy by up to 0.35 meV per magnetic atom. On eight of those in the DFT code, second variation missed by up to 0.13 meV, which was half of that crystal's measured value, and gave the wrong sign for one with a tiny anisotropy. r²SCAN has no unique form for spins that can tilt. On 60 random magnets with small cells, in the DFT code but with older PAW data and coarser k-meshes, the spin–orbit part in its multicollinear form, which we trust less, differed from the projected form's by a median of 21%, and had the other sign for 6. In the projected form, second variation came within 10% of self-consistent runs for 56 of the 58 of those that had both."}, "notes": ["With so heavy an element, second variation can be a third off a self-consistent result.", "The anisotropy is for 0 K, and includes the dipolar energy. We haven't tested the orbital moments against measurements.", "An element's sites are numbered as they come in the structure.", "The remaining notes are on the crystal's structure and ground state.", "In our tests on five chlorides and bromides, the gap in r²SCAN with a U was up to 1.5 eV too narrow.", "With spin–orbit coupling a gap in r²SCAN+U+rVV10 is usually too narrow, so it needn't be nearer the real one than the gap without.", "r²SCAN+U+rVV10 can choose the wrong magnetic order, or give one to a crystal that really has none."], "caution": "Some of these results are doubtful; see the notes after them.", "values": {"anisotropy_constant_MJ_per_m3": 0.027, "anisotropy_energy_meV_per_magnetic_atom": 0.041, "easy_axis": "[1 0 0.04]", "hard_axis": "[0.37 0 1]", "direction_is_clear_of_the_known_error": false, "orbital_moments_μB": {"spins along [1 0 0.04]": {"Mn": 0.005}, "spins along b": {"Mn": 0.005}}}, "structure": {"cell": {"a": 8.865, "b": 12.291, "c": 9.603, "beta": 112.49}, "sites": [["Tl", "4e", 0, 0.3531, 0.25], ["Mn", "4e", 0, 0.6813, 0.25], ["Sn", "4a", 0, 0, 0], ["Cl", "4e", 0, 0.1052, 0.25], ["Cl", "8f", 0.1281, 0.209, 0.6248], ["Cl", "8f", 0.1744, 0.4279, 0.9532]], "relaxed_in": "r²SCAN+U+rVV10 (U = 1.7 eV on Mn)", "starting_structure": "a calculated one from the Alexandria database"}, "ground_state": {"method": "r²SCAN+U+rVV10", "program": "dft", "energy_above_hull_meV_per_atom": 92, "magnetic_order": "antiferromagnetic"}, "notes_on_the_results": {"notes": ["In the calculated order, spins are opposed in all of the Mn–Mn pairs at 5.41 Å and in all at 6.55 Å. The real crystal's pattern can be another.", "Spin–orbit coupling is added to the collinear state by second variation. In r²SCAN the spin moments within atomic spheres are Mn ±4.29, Cl2 ±0.04, Cl3 ±0.04 μB. This calculation leaves out the U, so its moments and gap differ from the ground state's. Without spin–orbit coupling, and on a rough k-mesh, the gap is about 3.2 eV.", "The easiest direction comes out as [1 0 0.04]. Spins along b cost 0.041 meV per magnetic atom more, and along [0.37 0 1], the hardest, 0.059. The barrier between the first two is K = 0.0271 MJ/m³, to within about 0.0028 from the k-points and their smearing. K is less than semilocal functionals usually miss by in an insulator, so which direction is easier isn't settled.", "In meV per magnetic atom, the energy along b less that along [1 0 0.04] is made of +0.044 from spin–orbit coupling in second variation and −0.003 from the dipolar fields between the atoms (without a sample's shape). Half the change in each element's spin–orbit energy is Tl +0.012, Mn +0.023, Sn +0.004, Cl +0.006. That splits what two elements cause together equally between them, and would add up to the first part if second order were exact.", "Orbital moments are means over a site's atoms, projected on orthogonalised (Löwdin) atomic orbitals, in second variation, and positive where parallel to the atom's spin.", "The dipolar part is summed over the spin density of the run without spin–orbit coupling. It leaves out each atom's field on itself, taking an atom to be all the points that lie nearest to it. With touching spheres as the atoms, it would be −0.001 meV per magnetic atom, in place of −0.003.", "In its projected form, r²SCAN sees the spin density only along the direction that is being tested, so a tilt of the spins away from that direction has no exchange field.", "The finest k-mesh has 216 points, with a smearing of 0.05 eV. The directions are compared by their free energies at that smearing. The PAW data and the cutoff, of 528 eV, are the defaults of the DFT code."]}, "run_times": {"this_property": ["r²SCAN single point (16 atoms, 3×3×3 k-mesh, spin-polarised): 36 s on 4 vCPUs (Intel Xeon).", "NumPy and SciPy, dipolar sum over the spin density: 17 s on 4 vCPUs (Intel Xeon).", "r²SCAN single point with force-theorem magnetic anisotropy, continued from the converged state (16 atoms, 3×3×3 k-mesh, 6×6×6 k-mesh for the non-self-consistent bands, spin-polarised): 4.1 min on 4 vCPUs (Intel Xeon).", "Together these used 20 vCPU-minutes."]}}